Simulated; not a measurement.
{"formula": "ZrN", "space_group": "Fm-3m", "property": "a calculation that gave no result", "of": {"calculation": "a search for hops in a learned potential", "settings": {"ion": "N", "by": "interstitial"}}, "method": {"name": "a search for hops in a learned potential, for the crystal as relaxed in r²SCAN", "program": "UPET 0.3.1, and the DFT code"}, "caution": "The crystal's structure or ground state is in some doubt; see the notes after the results.", "structure": {"cell": {"a": 4.586}, "sites": [["Zr", "4a", 0, 0, 0], ["N", "4b", 0.5, 0.5, 0.5]], "relaxed_in": "r²SCAN", "starting_structure": "a measured one from the Crystallography Open Database"}, "ground_state": {"method": "r²SCAN", "program": "dft", "energy_above_hull_meV_per_atom": 0, "magnetic_order": "none"}, "notes_on_the_results": {"notes": ["No barrier is given for interstitial N, since the search in the learned potential failed to reach the saddle of a hop that may decide the barrier, and a second search, in PET-OMat, gave no sound path either. So DFT had no sound path to calculate. The search ran in the learned potential PET-MAD, in a supercell of 54 atoms that repeats every 9.7 Å, with the crystal's lattice held. The interstitial and its saddles were then relaxed again in a cell of 324 atoms (16.9 Å), whose energies are given. The interstitial can rest in several forms. Form A is at (0.25, 0.25, 0.25), with 4 Zr at 2.02 Å and 4 N at 2.32 Å. Form B, which is 0.19 eV higher, is at (0.39, 0.39, 0.50), with 4 Zr at 2.08 to 2.30 Å and 1 N at 1.38 Å. Energies are counted from the interstitial's lowest form. The interstitial's lowest hop is one from form A to form A, in which 2 atoms move together, by 1.98 and 1.98 Å, with its saddle at 1.29 eV. Of 10 candidate hops, 2 were followed to a saddle, and 1 of those proved to be several hops in a row. As the potential relaxes them, without DFT, the hops that it followed to a saddle cross the crystal in all three directions at 1.29 eV, which is at best an upper limit. That figure doesn't count as a value. Halfway along, and roughly relaxed by the potential in the smaller cell, one hop whose saddle wasn't reached lies at 0.36 eV. The search broke down there, so that is no result. Every barrier, place, length and energy here, but the perfect crystal's, comes from structures that the learned potential relaxed and DFT didn't. Fixed settings of the search for hops, unless a run says otherwise: BFGS relaxes the defect's forms to 0.015 eV/Å or for 150 steps, whichever comes first. A band starts with 5 to 9 images between its ends, and has springs of 1 eV/Å² and the improved tangent. FIRE moves it to 0.3 eV/Å or for 25 steps, and then, with its top image climbing and looser limits for the others, to 0.04 eV/Å or for 80 steps. A band that passes a resting place is split there. A top image that hasn't settled is then moved on its own, by BFGS. A hop is given up if its ends relax to other places, if over 0.12 eV/Å is left on its top image, or if an atom jumps over 2.2 Å between images. In a larger cell BFGS relaxes each form and saddle to 0.01 eV/Å or for 110 steps, with a saddle kept from moving along its band. Any band still running 120 minutes into the search is stopped, and so is any relaxation at 180 minutes. Within one search, any second potential only recalculates the energies, with no atom moved, and its figures aren't given here.", "The remaining notes are on the crystal's structure and ground state.", "Learned potentials relaxed some other structures of this formula and put them higher, and DFT didn't calculate them, so one may still be lower."]}, "run_times": {"this_calculation": ["The learned potential PET-MAD, relaxations and nudged elastic bands for an interstitial's hops (55 atoms, at least 2 paths, minima and saddles relaxed again with 325 atoms): 8.8 min on 16 vCPUs (Intel Xeon).", "The learned potential PET-OMat, relaxations and nudged elastic bands for an interstitial's hops (55 atoms, at least 2 paths, minima and saddles relaxed again with 325 atoms): 5.9 min on 16 vCPUs (AMD EPYC).", "Together these used 3.9 vCPU-hours."]}}